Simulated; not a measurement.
{"formula": "Ba2Au6GeSb", "space_group": "C2/m", "property": "Mössbauer parameters", "of": {"nucleus": "121Sb"}, "method": {"name": "r²SCAN", "program": "dft", "known_error": "In our tests its isomer shifts missed 16 measured ones by 0.5 mm/s on average, and its quadrupole couplings missed 83 measured ones of various elements, three of them Sb's, by 10% in the median."}, "notes": ["The parameters are for atoms at rest. Velocities are for the γ ray of 37.13 keV. The coupling is eQVzz, for the ground level's tabulated quadrupole moment Q of −543 mb (Stone, IAEA, INDC(NDS)-0833, 2021).", "The isomer shift is against InSb, from the density at the nucleus by a straight line that is fitted to the measured shifts of 16 sites. In our tests that line put InSb itself at +0.47 mm/s, and not at zero. How well it ranks similar crystals hasn't been tested.", "Spin–orbit coupling is left out, which can move the gradients at and beside Au and Sb. In our tests it moved some heavy elements' by next to nothing, and Bi's in Bi₂Se₃ by over half."], "structure": {"cell": {"a": 13.238, "b": 5.72, "c": 9.145, "beta": 131.89}, "sites": [["Ba", "4i", 0.2443, 0, 0.7068], ["Au", "4i", 0.2475, 0, 0.1019], ["Au", "8j", 0.0056, 0.2509, 0.7713], ["Ge", "2a", 0, 0, 0], ["Sb", "2d", 0, 0.5, 0.5]], "relaxed_in": "r²SCAN", "starting_structure": "a calculated one from the Alexandria database"}, "values": {"sites": {"Sb": {"isomer_shift_mm_per_s": -0.41, "quadrupole_coupling_mm_per_s": -9.73, "Vzz_1e21_V_per_m2": 22.2, "asymmetry": 0.62, "Vzz_axis": "at 34° to its shortest bond (to Au)"}}}, "ground_state": {"method": "r²SCAN", "program": "dft", "energy_above_hull_meV_per_atom": 122, "magnetic_order": "none"}, "notes_on_the_results": {"notes": ["By Löwdin's projections, Sb's valence shell holds 1.69 s and 3.66 p electrons, of which the p orbital along the axis of Vzz holds 1.10 electrons, and the two across it 1.28 each on average. These counts move charge from anions to cations, so they compare only between sites with like neighbours, and to about 0.03 electron. In our tests an imbalance of under 0.2 electron followed the gradient poorly. In a few test crystals an s electron was worth about −19 mm/s of shift, and a p electron +1."]}, "run_times": {"this_property": ["r²SCAN single point with electric field gradients, 2 runs (10 atoms): 36 s (768 k-points) and 75 s (1,568 k-points) on 16 vCPUs (Intel Xeon).", "r²SCAN single point (10 atoms, 360 k-points): 24 s on 16 vCPUs (Intel Xeon).", "Together these used 36 vCPU-minutes."]}}